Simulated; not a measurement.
{"formula": "Na2AgBi", "space_group": "Cmcm", "property": "Bader charges", "method": {"name": "r²SCAN+rVV10, with Bader's analysis of the density", "program": "our DFT code", "known_error": "In our tests on over 100 crystals, our DFT code's and VASP's mean charges of an element differed by 0.01 e in the median, and by about 0.3 e at most, in perchlorates, where our DFT code's match a calculation with all the electrons."}, "notes": ["A Bader charge is not an oxidation state: in a salt it's usually smaller, and in an alloy it also counts how the atoms share the space.", "Our own script averages the atoms' charges, and gives any maximum of the density on a bond between two like atoms of a non-metal or metalloid to those atoms.", "The values leave out spin–orbit coupling.", "The remaining notes are on the crystal's structure and ground state.", "With spin–orbit coupling a gap in r²SCAN+rVV10 is usually too narrow, so it needn't be nearer the real one than the gap without."], "caution": "The crystal's structure or ground state is in some doubt; see the notes after the results.", "values": {"mean_charges_e": {"Na": 0.8, "Ag": -0.38, "Bi": -1.23}, "mean_basin_volumes_Å3": {"Na": 11.0, "Ag": 32.1, "Bi": 53.1}}, "structure": {"cell": {"a": 9.31, "b": 8, "c": 5.753}, "sites": [["Na", "8g", 0.1799, 0.3461, 0.25], ["Ag", "4a", 0, 0, 0], ["Bi", "4c", 0, 0.701, 0.25]], "relaxed_in": "r²SCAN+rVV10", "starting_structure": "a calculated one, made by putting other elements into a structure from the Materials Project or the Crystallography Open Database and relaxing it with the learned potential PET-OMat"}, "ground_state": {"method": "r²SCAN+rVV10", "program": "our DFT code", "energy_above_hull_meV_per_atom": 10, "magnetic_order": "none"}, "notes_on_the_results": {"notes": ["The remaining notes are on the crystal's structure and ground state.", "Learned potentials relaxed some other structures of this formula and put them higher, and DFT didn't calculate them, so one may still be lower.", "At its size, the gap in r²SCAN+rVV10 is typically 20 to 40% too narrow, by our tests, and can be under half the real one."]}, "run_times": {"this_property": ["Our DFT code, r²SCAN+rVV10 single point with Bader charges (8 atoms, 180 k-points): 11 s on 4 vCPUs (AMD EPYC)."]}}